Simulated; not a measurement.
{"material": "amorphous SiO₂/largely crystalline HfO₂ with an oxide layer of 50% Dy and 50% Lu", "family": "dipole layers between amorphous silica and largely crystalline hafnia", "design": {"dopant": "Lu", "codopant": "Dy", "share": 50}, "added_cations_1e14_per_cm2": {"Dy": 3.63, "Lu": 3.63}, "method": "Learned potentials made this structure. NEP89 quenched the two films, and PET-MAD relaxed them, and then, with every mass set to 25 u, melted the middle of the stack at 5000 K, held it at 3200 K for 4.5 ps, cooled it to 1400 K in 9 ps and then to 100 K, and relaxed it. r²SCAN in our DFT code at 500 eV (PAW, Γ point, dipole correction) then relaxed it for up to 12 steps, towards 0.12 eV/Å. Atoms tagged 0 stayed where the potentials put them, and those tagged 2 moved as one body. The undoped stacks' and crystalline oxides' values were calculated beforehand in our DFT code, with the same PAW files. A threshold shift is the vacuum step of a blank, which is the same stack with a layer of HfO₂, less this stack's. The learned potential is poor for open 4f shells, so it melted Y in place of Dy, and only the DFT relaxation tells the two apart. There Dy is trivalent, with its 4f electrons held in the core, so their levels are left out of the gap.", "check_against_measurements": "This method missed its check: for six elements, differences between mean shifts were 0.32 V off, where 0.25 was allowed and predicting no change gives 0.44. That supports a large change's direction, and not its size. The other quantities are unchecked. Measured with Dy alone, in other stacks: about −0.25 V from a 1 nm cap, of which an unknown share reached the interface (Van Elshocht et al., Journal of Vacuum Science and Technology B 27, 209, 2009). No measured shift was compared for Lu.", "limits": "There is no silicon channel, gate metal or fixed charge, and the layer was put at the interface by hand. The potentials have no explicit long-range electrostatics. PET-MAD's energies favour large dipoles more than r²SCAN's do, so it probably exaggerates differences between layers. The slab's free faces can set its gap. The melt's height is fixed by an assumed volume for each oxide, which the added thickness mostly repeats.", "note": "This is one small glass. Its step scatters from glass to glass by 0.6 to 1.2 V, depending on the layer, so only the mean of many is a prediction. A state's shares are as our DFT code divides it among the atoms, and another division would give other shares.", "caution": "Some of these results are doubtful; see the notes after them.", "zero_of_the_shifts": "The blank only adds HfO₂ to HfO₂, which should shift nothing, yet its vacuum step lies 0.26 ± 0.05 V from that of the stack with no layer, for an unknown cause. So the zero of these shifts is unsure by about that much, and those from the blank were mostly more negative than the measured ones.", "threshold_shift_of_all_cells_V": {"mean": -0.386, "standard_error": 0.072, "cells": 128, "mean_from_the_stack_with_no_layer": -0.121}, "r2SCAN": {"vacuum_step_hafnia_less_silica_eV": -1.316, "slab_gap_eV": 4.009, "highest_filled_state_shares": {"O": 0.88, "Si": 0.01, "Hf": 0.01, "Dy": 0.0, "Lu": 0.09}, "lowest_empty_state_shares": {"O": 0.39, "Si": 0.0, "Hf": 0.6, "Dy": 0.0, "Lu": 0.0}, "threshold_shift_V": -0.228, "largest_force_left_eV_per_angstrom": 0.101, "dopants": {"Dy": {"effective_coordination_number": 4.83, "oxygen_bond_angstrom": 2.216, "share_of_its_oxygens_on_Si": 0.5, "share_of_its_oxygens_on_Hf": 0.67}, "Lu": {"effective_coordination_number": 4.73, "oxygen_bond_angstrom": 2.205, "share_of_its_oxygens_on_Si": 0.48, "share_of_its_oxygens_on_Hf": 0.57}}, "Si_O_Si_bridges": 40, "oxygens_on_one_Si": 16, "O_O_bonds": 0}, "structure_from_the_learned_potentials": {"cell_angstrom": [10.5, 10.5, 29.0], "elements": "O Si Si Si O O O Si O O O O O O O Si O O Si Si O O Si O O Si O O Si O Si O Si O Si O O O Si O O O O O Si Si O O O Si O O O O Si O O Si O O O O O Si O Si O Si Si Si O O O O O Hf O Hf O O Hf Hf Hf Hf Hf O O O Hf O O O O Hf O Hf O O O O O O O O O O O O O Hf O Hf Hf O Hf Hf O O O O Hf Hf O O O Hf O O Hf O Hf Hf Hf O O O Hf O O O O Hf O O Dy O Lu O O O Dy Lu O O O Lu Dy Dy O O Lu O O O", "tags": "11101010011010101100010010001110100001111110111101101010100001010011101011112111111121212122222122121222122212212221111121112221112222112212212111111111111111111111", "positions_angstrom": [[1.555, 10.037, 12.194], [6.508, 8.407, 10.374], [10.362, 6.957, 16.992], [6.634, 8.382, 7.472], [2.786, 3.011, 11.313], [3.826, 2.789, 8.787], [4.807, 0.809, 13.025], [9.465, 2.589, 8.239], [0.504, 2.255, 7.776], [7.093, 7.531, 13.753], [1.195, 0.783, 9.944], [0.215, 10.23, 7.733], [7.842, 8.324, 11.298], [9.564, 5.928, 6.052], [4.458, 8.787, 13.529], [0.152, 10.073, 6.098], [3.118, 2.244, 18.035], [7.345, 5.018, 11.435], [8.408, 1.641, 5.803], [4.251, 2.934, 7.247], [5.741, 6.997, 7.474], [5.406, 9.307, 11.148], [5.97, 5.375, 7.394], [7.142, 5.053, 6.331], [8.168, 2.644, 12.287], [5.689, 0.572, 6.065], [8.088, 7.968, 6.928], [10.138, 7.206, 8.362], [9.5, 2.177, 11.426], [0.688, 6.407, 10.773], [6.194, 5.23, 10.342], [8.391, 1.663, 7.437], [1.81, 3.229, 12.607], [6.766, 9.087, 8.914], [2.854, 0.858, 6.11], [1.548, 0.157, 5.438], [4.211, 0.313, 5.395], [0.3, 2.879, 12.082], [0.519, 7.613, 9.647], [1.792, 4.672, 13.319], [4.932, 4.344, 10.832], [9.212, 0.986, 14.67], [5.904, 6.859, 10.409], [4.683, 4.481, 6.948], [0.496, 10.281, 11.049], [5.366, 9.855, 12.687], [3.288, 6.642, 11.75], [9.284, 2.516, 9.85], [3.076, 2.492, 6.185], [7.755, 4.184, 12.793], [2.157, 7.655, 9.397], [6.43, 4.784, 8.83], [10.451, 8.965, 10.295], [9.149, 4.119, 7.843], [7.912, 8.643, 12.894], [2.651, 0.53, 7.721], [1.159, 6.486, 16.114], [9.586, 7.378, 6.829], [9.504, 0.503, 5.404], [8.792, 3.213, 5.404], [6.974, 1.133, 5.214], [2.306, 2.203, 13.806], [6.045, 9.573, 6.559], [3.562, 3.754, 10.107], [5.433, 1.809, 7.101], [8.686, 4.574, 6.349], [9.654, 0.579, 11.551], [9.662, 9.902, 14.766], [2.345, 6.412, 10.5], [1.196, 0.878, 8.354], [9.394, 9.008, 13.391], [10.424, 8.464, 5.932], [6.701, 0.955, 18.861], [3.033, 8.65, 17.267], [5.869, 3.247, 17.69], [2.739, 2.755, 15.831], [10.126, 1.161, 21.971], [3.439, 4.38, 18.882], [3.498, 6.455, 18.527], [7.797, 4.865, 19.401], [5.978, 4.276, 15.874], [9.97, 1.299, 19.289], [9.544, 2.364, 16.208], [6.609, 3.172, 19.558], [6.626, 4.94, 23.359], [1.41, 7.714, 20.143], [4.877, 8.892, 23.724], [9.16, 6.551, 15.999], [4.877, 7.524, 22.253], [5.268, 4.908, 19.697], [3.122, 3.689, 21.774], [6.626, 6.408, 21.965], [10.129, 3.689, 21.776], [10.125, 4.938, 23.362], [3.124, 1.16, 21.968], [6.691, 9.606, 19.594], [4.873, 3.643, 23.724], [1.378, 8.888, 23.725], [8.482, 2.365, 20.208], [10.125, 6.408, 21.969], [4.739, 2.669, 15.439], [1.378, 3.642, 23.736], [1.375, 0.831, 23.786], [8.376, 0.835, 23.785], [1.204, 1.936, 20.153], [8.372, 6.086, 23.783], [6.633, 3.687, 21.776], [4.877, 0.833, 23.778], [4.708, 2.347, 20.151], [4.876, 2.274, 22.252], [6.633, 8.937, 21.77], [3.066, 1.129, 19.699], [1.375, 7.523, 22.251], [1.375, 6.085, 23.783], [8.376, 7.525, 22.251], [10.044, 8.303, 19.57], [10.481, 0.833, 17.32], [8.223, 7.574, 20.135], [7.714, 3.053, 15.75], [0.624, 3.436, 15.646], [10.126, 10.185, 23.356], [3.246, 8.315, 19.331], [5.135, 7.785, 20.107], [1.66, 4.578, 19.466], [3.128, 6.409, 21.969], [6.628, 10.189, 23.355], [10.128, 8.938, 21.769], [0.783, 9.776, 15.055], [6.521, 6.377, 19.105], [4.456, 10.156, 19.213], [1.375, 2.276, 22.26], [8.378, 2.278, 22.258], [3.125, 10.185, 23.355], [8.381, 3.643, 23.735], [1.782, 10.114, 19.067], [9.658, 2.992, 18.126], [3.125, 4.938, 23.36], [6.63, 1.16, 21.966], [6.174, 0.234, 15.765], [4.878, 6.085, 23.786], [8.379, 8.892, 23.726], [1.513, 9.985, 16.989], [3.125, 8.937, 21.768], [2.847, 0.714, 16.013], [3.332, 6.62, 16.403], [6.977, 10.015, 13.087], [7.35, 7.774, 16.011], [0.122, 8.502, 17.537], [2.748, 5.068, 9.646], [6.763, 8.374, 18.077], [4.991, 6.627, 12.993], [0.188, 5.259, 14.517], [8.96, 10.043, 19.496], [6.39, 5.941, 17.101], [6.44, 4.025, 13.734], [6.708, 1.503, 14.288], [2.761, 0.008, 13.803], [10.034, 4.538, 19.655], [10.046, 6.422, 18.499], [4.816, 5.876, 14.965], [5.224, 1.154, 17.28], [3.286, 4.467, 16.809], [8.984, 4.873, 13.501], [8.715, 9.268, 15.868]]}, "structure_after_r2SCAN": {"cell_angstrom": [10.5, 10.5, 29.0], "elements": "O Si Si Si O O O Si O O O O O O O Si O O Si Si O O Si O O Si O O Si O Si O Si O Si O O O Si O O O O O Si Si O O O Si O O O O Si O O Si O O O O O Si O Si O Si Si Si O O O O O Hf O Hf O O Hf Hf Hf Hf Hf O O O Hf O O O O Hf O Hf O O O O O O O O O O O O O Hf O Hf Hf O Hf Hf O O O O Hf Hf O O O Hf O O Hf O Hf Hf Hf O O O Hf O O O O Hf O O Dy O Lu O O O Dy Lu O O O Lu Dy Dy O O Lu O O O", "tags": "11101010011010101100010010001110100001111110111101101010100001010011101011112111111121212122222122121222122212212221111121112221112222112212212111111111111111111111", "positions_angstrom": [[1.514, 9.936, 12.157], [6.434, 8.38, 10.336], [10.207, 6.867, 16.911], [6.634, 8.382, 7.472], [2.752, 2.983, 11.294], [3.826, 2.789, 8.787], [4.677, 0.715, 12.956], [9.465, 2.589, 8.239], [0.504, 2.255, 7.776], [7.006, 7.458, 13.642], [1.178, 0.768, 9.942], [0.215, 10.23, 7.733], [7.776, 8.29, 11.23], [9.564, 5.928, 6.052], [4.38, 8.683, 13.472], [0.152, 10.073, 6.098], [2.947, 2.22, 17.931], [7.316, 5.03, 11.398], [8.408, 1.641, 5.803], [4.251, 2.934, 7.247], [5.741, 6.997, 7.474], [5.305, 9.257, 11.082], [5.97, 5.375, 7.394], [7.142, 5.053, 6.331], [8.089, 2.632, 12.247], [5.689, 0.572, 6.065], [8.088, 7.968, 6.928], [10.138, 7.206, 8.362], [9.453, 2.178, 11.42], [0.638, 6.388, 10.766], [6.15, 5.226, 10.326], [8.391, 1.663, 7.437], [1.774, 3.15, 12.588], [6.766, 9.087, 8.914], [2.854, 0.858, 6.11], [1.548, 0.157, 5.438], [4.211, 0.313, 5.395], [0.24, 2.925, 12.065], [0.491, 7.615, 9.659], [1.852, 4.55, 13.394], [4.892, 4.341, 10.825], [9.082, 0.886, 14.61], [5.824, 6.839, 10.37], [4.683, 4.481, 6.948], [0.457, 10.264, 11.034], [5.254, 9.766, 12.626], [3.218, 6.566, 11.772], [9.258, 2.506, 9.842], [3.076, 2.492, 6.185], [7.67, 4.166, 12.752], [2.13, 7.655, 9.432], [6.43, 4.784, 8.83], [10.386, 8.962, 10.273], [9.149, 4.119, 7.843], [7.821, 8.596, 12.82], [2.651, 0.53, 7.721], [1.031, 6.395, 16.076], [9.586, 7.378, 6.829], [9.504, 0.503, 5.404], [8.792, 3.213, 5.404], [6.974, 1.133, 5.214], [2.19, 2.05, 13.735], [6.045, 9.573, 6.559], [3.523, 3.745, 10.1], [5.433, 1.809, 7.101], [8.686, 4.574, 6.349], [9.644, 0.588, 11.563], [9.52, 9.802, 14.702], [2.295, 6.387, 10.502], [1.196, 0.878, 8.354], [9.304, 8.952, 13.298], [10.424, 8.464, 5.932], [6.519, 0.822, 18.751], [2.849, 8.588, 17.181], [5.701, 3.133, 17.598], [2.604, 2.704, 15.733], [9.945, 1.05, 21.863], [3.289, 4.322, 18.748], [3.383, 6.395, 18.408], [7.64, 4.744, 19.373], [5.853, 4.194, 15.818], [9.795, 1.186, 19.176], [9.386, 2.291, 16.1], [6.443, 3.06, 19.462], [6.445, 4.829, 23.252], [1.242, 7.632, 20.032], [4.696, 8.781, 23.616], [9.039, 6.454, 15.886], [4.696, 7.413, 22.146], [5.108, 4.807, 19.601], [2.941, 3.578, 21.666], [6.445, 6.297, 21.857], [9.948, 3.578, 21.669], [9.944, 4.827, 23.255], [2.943, 1.049, 21.861], [6.536, 9.481, 19.488], [4.692, 3.532, 23.617], [1.198, 8.778, 23.618], [8.31, 2.231, 20.099], [9.944, 6.297, 21.862], [4.602, 2.605, 15.306], [1.197, 3.531, 23.629], [1.194, 0.72, 23.678], [8.195, 0.724, 23.677], [1.007, 1.888, 20.043], [8.191, 5.976, 23.676], [6.452, 3.576, 21.669], [4.696, 0.722, 23.67], [4.539, 2.238, 20.048], [4.695, 2.163, 22.145], [6.452, 8.826, 21.663], [2.875, 1.083, 19.593], [1.194, 7.412, 22.143], [1.194, 5.974, 23.676], [8.196, 7.414, 22.144], [9.87, 8.194, 19.47], [10.278, 0.741, 17.204], [8.028, 7.48, 20.027], [7.543, 2.953, 15.634], [0.481, 3.349, 15.563], [9.945, 10.074, 23.249], [3.074, 8.237, 19.237], [4.959, 7.703, 20.01], [1.52, 4.534, 19.334], [2.947, 6.298, 21.861], [6.447, 10.078, 23.248], [9.947, 8.827, 21.662], [0.643, 9.666, 14.99], [6.384, 6.264, 19.046], [4.224, 10.083, 19.108], [1.194, 2.165, 22.152], [8.197, 2.167, 22.15], [2.944, 10.074, 23.248], [8.2, 3.532, 23.627], [1.548, 10.077, 18.982], [9.467, 2.895, 18.02], [2.944, 4.826, 23.253], [6.448, 1.048, 21.858], [5.971, 0.159, 15.658], [4.697, 5.974, 23.679], [8.198, 8.781, 23.619], [1.334, 9.922, 16.914], [2.944, 8.826, 21.661], [2.692, 0.656, 15.976], [3.196, 6.59, 16.298], [6.865, 9.951, 13.019], [7.17, 7.613, 15.907], [-0.039, 8.408, 17.452], [2.698, 5.051, 9.633], [6.562, 8.273, 17.959], [4.977, 6.497, 12.954], [0.135, 5.195, 14.445], [8.785, 9.93, 19.39], [6.378, 5.781, 17.07], [6.313, 4.093, 13.64], [6.522, 1.436, 14.206], [2.683, -0.114, 13.789], [9.882, 4.411, 19.548], [9.85, 6.316, 18.404], [4.833, 5.944, 14.984], [5.022, 1.041, 17.194], [3.186, 4.426, 16.664], [8.901, 4.823, 13.481], [8.541, 9.131, 15.755]]}, "notes_on_the_results": {"known_limit": "Where our DFT code holds a lanthanide's 4f shell in the core, it uses pslibrary's PAW files with an added f projector. That projector was set by agreement with VASP, so a repeat in VASP isn't wholly independent. "}, "run_times": ["melt and quench of 2 cells with the learned potential PET-MAD, 64 runs (164 atoms): 3,044 to 5,144 s each on 4 vCPUs (AMD EPYC).", "r²SCAN relaxation in our DFT code, 128 runs (164 atoms): 127 to 1,263 s each on 16 vCPUs (AMD EPYC, Intel Xeon).", "HSE06 single point in our DFT code, 4 runs (164 atoms): 567 to 900 s each on 16 vCPUs (AMD EPYC)."]}